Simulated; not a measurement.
{"series": "Atoms on a site of Mo, in monolayer MoSe₂", "what_changes": "what is put in", "about": "These values are gathered from the members' own records, and the series may have further members that aren't given here. A pair of members is compared in the methods that have both. The methods disagree on it if two put it in opposite orders, each by more than any stated margin, and it's otherwise too close to tell if one is within that margin. Signs are counted likewise. A percentage is null where the mean size is within the margin. Agreement between methods doesn't show that they're right.", "quantities": [{"quantity": "the neutral defect's formation energy, with every element from its own phase, in eV", "methods_and_checks": ["Plane-wave DFT, of single defects or pairs in free-standing monolayers, in cells of 72 to 252 sites at Γ, with no spin–orbit coupling. Each charge's lowest shape and spin was searched for, and charged cells are corrected to a lone defect. HSE06, r²SCAN+rVV10 and rev-vdW-DF2 are relaxed on their own lattices. The screened hybrid, whose exact exchange follows the sheet's screening, is a single point on HSE06's structure. X_Y is X on a site of Y, v a vacancy, ad an adatom and i an interstitial. The levels missed their lab check, by about 15% of the gap against 12 that were measured on substrates, and ordered those no better than chance. HSE06's type of doping was right in 24 of 26 cases. No formation energy was checked against a measurement."], "members": [{"member": "v_Mo", "HSE06": 6.6, "r²SCAN+rVV10": 6.13, "rev-vdW-DF2": 5.86}, {"member": "Li_Mo", "HSE06": 4.25, "r²SCAN+rVV10": 3.71, "rev-vdW-DF2": 3.56}, {"member": "Be_Mo", "HSE06": 4.42, "r²SCAN+rVV10": 4.1, "rev-vdW-DF2": 4.02}, {"member": "B_Mo", "HSE06": 5.23, "r²SCAN+rVV10": 4.93, "rev-vdW-DF2": 4.76}, {"member": "C_Mo", "HSE06": 7.47, "r²SCAN+rVV10": 7.24, "rev-vdW-DF2": 6.85}, {"member": "N_Mo", "HSE06": 7.62, "r²SCAN+rVV10": 7.03, "rev-vdW-DF2": 6.56}, {"member": "Na_Mo", "HSE06": 5.23, "r²SCAN+rVV10": 4.47, "rev-vdW-DF2": 4.45}, {"member": "Mg_Mo", "HSE06": 3.33, "r²SCAN+rVV10": 2.87, "rev-vdW-DF2": 2.95}, {"member": "Al_Mo", "HSE06": 2.87, "r²SCAN+rVV10": 2.69, "rev-vdW-DF2": 2.8}, {"member": "Si_Mo", "HSE06": 3.96, "r²SCAN+rVV10": 3.75, "rev-vdW-DF2": 3.72}, {"member": "P_Mo", "HSE06": 4.89, "r²SCAN+rVV10": 4.58, "rev-vdW-DF2": 4.33}, {"member": "K_Mo", "HSE06": 6.84, "r²SCAN+rVV10": 5.9, "rev-vdW-DF2": 5.77}, {"member": "Ca_Mo", "HSE06": 2.71, "r²SCAN+rVV10": 1.98, "rev-vdW-DF2": 2.05}, {"member": "Sc_Mo", "HSE06": 0.04, "r²SCAN+rVV10": -0.24, "rev-vdW-DF2": 0.05}, {"member": "Ti_Mo", "HSE06": -0.3, "r²SCAN+rVV10": -0.44}, {"member": "V_Mo", "note": "Its reservoir is a metal that HSE06 suits poorly.", "HSE06": 0.18, "r²SCAN+rVV10": 0.16, "rev-vdW-DF2": 0.2}, {"member": "Cr_Mo", "note": "Its reservoir is a metal that HSE06 suits poorly.", "HSE06": 1.5, "r²SCAN+rVV10": 1.0, "rev-vdW-DF2": 0.72}, {"member": "Mn_Mo", "note": "Its reservoir is a metal that HSE06 suits poorly.", "HSE06": 2.29, "r²SCAN+rVV10": 1.67, "rev-vdW-DF2": 1.61}, {"member": "Fe_Mo", "note": "Its reservoir is a metal that HSE06 suits poorly.", "HSE06": 3.09, "r²SCAN+rVV10": 2.93, "rev-vdW-DF2": 2.42}, {"member": "Co_Mo", "note": "Its reservoir is a metal that HSE06 suits poorly.", "HSE06": 3.78, "r²SCAN+rVV10": 3.44, "rev-vdW-DF2": 3.2}, {"member": "Ni_Mo", "note": "Its reservoir is a metal that HSE06 suits poorly.", "HSE06": 4.01, "r²SCAN+rVV10": 3.76, "rev-vdW-DF2": 3.69}, {"member": "Cu_Mo", "HSE06": 5.17, "r²SCAN+rVV10": 4.87, "rev-vdW-DF2": 4.94}, {"member": "Zn_Mo", "note": "At the charge 0, r²SCAN+rVV10 has another shape or spin than HSE06, and rev-vdW-DF2 starts from that.", "HSE06": 4.84, "r²SCAN+rVV10": 4.5, "rev-vdW-DF2": 4.51}, {"member": "Ga_Mo", "HSE06": 4.14, "r²SCAN+rVV10": 3.9, "rev-vdW-DF2": 4.02}, {"member": "Ge_Mo", "note": "At the charge 0, r²SCAN+rVV10 has another shape or spin than HSE06, and rev-vdW-DF2 starts from that.", "HSE06": 4.8, "r²SCAN+rVV10": 4.5, "rev-vdW-DF2": 4.28}, {"member": "As_Mo", "HSE06": 5.19, "r²SCAN+rVV10": 4.83, "rev-vdW-DF2": 4.59}, {"member": "Se_Mo", "HSE06": 5.83, "r²SCAN+rVV10": 5.36, "rev-vdW-DF2": 5.0}, {"member": "Sr_Mo", "HSE06": 3.69, "r²SCAN+rVV10": 2.93, "rev-vdW-DF2": 3.01}, {"member": "Y_Mo", "note": "At the charge 0, r²SCAN+rVV10 has another shape or spin than HSE06, and rev-vdW-DF2 starts from that.", "HSE06": 0.46, "r²SCAN+rVV10": 0.11, "rev-vdW-DF2": 0.42}, {"member": "Zr_Mo", "HSE06": -0.61, "r²SCAN+rVV10": -0.76, "rev-vdW-DF2": -0.49}, {"member": "Nb_Mo", "HSE06": -0.47, "r²SCAN+rVV10": -0.48, "rev-vdW-DF2": -0.37}, {"member": "Ru_Mo", "note": "Its reservoir is a metal that HSE06 suits poorly.", "HSE06": 2.1, "r²SCAN+rVV10": 2.33, "rev-vdW-DF2": 2.26}, {"member": "Rh_Mo", "note": "Its reservoir is a metal that HSE06 suits poorly.", "HSE06": 2.82, "r²SCAN+rVV10": 3.03, "rev-vdW-DF2": 2.93}, {"member": "Pd_Mo", "note": "Its reservoir is a metal that HSE06 suits poorly.", "HSE06": 4.07, "r²SCAN+rVV10": 3.97, "rev-vdW-DF2": 3.87}, {"member": "Ag_Mo", "HSE06": 5.99, "r²SCAN+rVV10": 5.6, "rev-vdW-DF2": 5.59}, {"member": "Cd_Mo", "HSE06": 5.39, "r²SCAN+rVV10": 4.88, "rev-vdW-DF2": 4.95}, {"member": "In_Mo", "HSE06": 4.5, "r²SCAN+rVV10": 4.06, "rev-vdW-DF2": 4.38}, {"member": "Sn_Mo", "HSE06": 4.67, "r²SCAN+rVV10": 4.31, "rev-vdW-DF2": 4.35}, {"member": "Sb_Mo", "HSE06": 5.12, "r²SCAN+rVV10": 4.79, "rev-vdW-DF2": 4.65}, {"member": "Ba_Mo", "HSE06": 4.87, "r²SCAN+rVV10": 4.1, "rev-vdW-DF2": 4.12}, {"member": "La_Mo", "note": "At the charge 0, r²SCAN+rVV10 has another shape or spin than HSE06, and rev-vdW-DF2 starts from that.", "HSE06": 1.55, "r²SCAN+rVV10": 1.19, "rev-vdW-DF2": 1.48}, {"member": "Lu_Mo", "HSE06": 0.42, "r²SCAN+rVV10": 0.0, "rev-vdW-DF2": 0.4}, {"member": "Hf_Mo", "HSE06": -0.43, "r²SCAN+rVV10": -0.6, "rev-vdW-DF2": -0.33}, {"member": "Ta_Mo", "HSE06": -0.33, "r²SCAN+rVV10": -0.3, "rev-vdW-DF2": -0.2}, {"member": "W_Mo", "HSE06": 0.35, "r²SCAN+rVV10": 0.41, "rev-vdW-DF2": 0.35}, {"member": "Re_Mo", "note": "Its reservoir is a metal that HSE06 suits poorly.", "HSE06": 1.76, "r²SCAN+rVV10": 1.87, "rev-vdW-DF2": 1.85}, {"member": "Os_Mo", "note": "Its reservoir is a metal that HSE06 suits poorly.", "HSE06": 2.77, "r²SCAN+rVV10": 2.95, "rev-vdW-DF2": 2.82}, {"member": "Ir_Mo", "note": "Its reservoir is a metal that HSE06 suits poorly.", "HSE06": 3.23, "r²SCAN+rVV10": 3.41, "rev-vdW-DF2": 3.31}, {"member": "Pt_Mo", "note": "Its reservoir is a metal that HSE06 suits poorly.", "HSE06": 3.88, "r²SCAN+rVV10": 3.86, "rev-vdW-DF2": 3.8}, {"member": "Au_Mo", "HSE06": 5.99, "r²SCAN+rVV10": 5.62, "rev-vdW-DF2": 5.53}, {"member": "Hg_Mo", "HSE06": 6.54, "r²SCAN+rVV10": 6.14, "rev-vdW-DF2": 6.06}, {"member": "Tl_Mo", "HSE06": 6.09, "r²SCAN+rVV10": 5.63, "rev-vdW-DF2": 5.77}, {"member": "Pb_Mo", "HSE06": 5.86, "r²SCAN+rVV10": 5.33, "rev-vdW-DF2": 5.33}, {"member": "Bi_Mo", "HSE06": 5.65, "r²SCAN+rVV10": 5.17, "rev-vdW-DF2": 5.0}]}, {"quantity": "the (+1/0) level, in eV above the middle of each method's own gap", "methods_and_checks": ["Plane-wave DFT, of single defects or pairs in free-standing monolayers, in cells of 72 to 252 sites at Γ, with no spin–orbit coupling. Each charge's lowest shape and spin was searched for, and charged cells are corrected to a lone defect. HSE06, r²SCAN+rVV10 and rev-vdW-DF2 are relaxed on their own lattices. The screened hybrid, whose exact exchange follows the sheet's screening, is a single point on HSE06's structure. X_Y is X on a site of Y, v a vacancy, ad an adatom and i an interstitial. The levels missed their lab check, by about 15% of the gap against 12 that were measured on substrates, and ordered those no better than chance. HSE06's type of doping was right in 24 of 26 cases. No formation energy was checked against a measurement."], "members": [{"member": "v_Mo", "note": "HSE06's gap is 1.98 eV.", "HSE06": -0.8, "screened hybrid": -0.77, "r²SCAN+rVV10": -0.74}, {"member": "Li_Mo", "note": "HSE06's gap is 1.98 eV.", "HSE06": -0.83, "screened hybrid": -0.78, "r²SCAN+rVV10": -0.75, "rev-vdW-DF2": -0.71}, {"member": "Be_Mo", "note": "HSE06's gap is 1.98 eV.", "HSE06": -0.93, "screened hybrid": -0.88, "r²SCAN+rVV10": -0.84, "rev-vdW-DF2": -0.78}, {"member": "B_Mo", "note": "HSE06's gap is 1.98 eV.", "HSE06": -0.79, "screened hybrid": -0.76, "r²SCAN+rVV10": -0.76, "rev-vdW-DF2": -0.8}, {"member": "C_Mo", "note": "HSE06's gap is 1.98 eV.", "HSE06": -0.84, "screened hybrid": -0.77, "r²SCAN+rVV10": -0.73, "rev-vdW-DF2": -0.77}, {"member": "N_Mo", "note": "HSE06's gap is 1.98 eV.", "HSE06": -0.78, "screened hybrid": -0.71, "r²SCAN+rVV10": -0.68, "rev-vdW-DF2": -0.62}, {"member": "Na_Mo", "note": "HSE06's gap is 1.98 eV.", "screened hybrid": -0.82, "r²SCAN+rVV10": -0.78, "rev-vdW-DF2": -0.74}, {"member": "Mg_Mo", "note": "HSE06's gap is 1.98 eV.", "HSE06": -0.92, "screened hybrid": -0.88, "r²SCAN+rVV10": -0.83, "rev-vdW-DF2": -0.78}, {"member": "Al_Mo", "note": "HSE06's gap is 1.98 eV.", "HSE06": -1.03, "screened hybrid": -0.99, "r²SCAN+rVV10": -0.94}, {"member": "Si_Mo", "note": "HSE06's gap is 1.98 eV.", "HSE06": -0.95, "screened hybrid": -0.9, "r²SCAN+rVV10": -0.87, "rev-vdW-DF2": -0.8}, {"member": "P_Mo", "note": "HSE06's gap is 1.98 eV.", "HSE06": -0.72, "screened hybrid": -0.69, "r²SCAN+rVV10": -0.69, "rev-vdW-DF2": -0.76}, {"member": "K_Mo", "note": "HSE06's gap is 1.98 eV.", "screened hybrid": -0.83, "r²SCAN+rVV10": -0.8, "rev-vdW-DF2": -0.75}, {"member": "Ca_Mo", "note": "HSE06's gap is 1.98 eV.", "HSE06": -0.97, "screened hybrid": -0.94, "r²SCAN+rVV10": -0.91, "rev-vdW-DF2": -0.87}, {"member": "Sc_Mo", "note": "HSE06's gap is 1.98 eV.", "HSE06": -1.09, "screened hybrid": -1.06, "r²SCAN+rVV10": -0.98, "rev-vdW-DF2": -0.93}, {"member": "Ti_Mo", "note": "HSE06's gap is 1.98 eV.", "HSE06": -1.0, "screened hybrid": -0.97, "r²SCAN+rVV10": -0.92, "rev-vdW-DF2": -0.93}, {"member": "V_Mo", "note": "HSE06's gap is 1.98 eV.", "HSE06": -1.08, "screened hybrid": -1.06, "r²SCAN+rVV10": -1.01, "rev-vdW-DF2": -0.98}, {"member": "Cr_Mo", "note": "HSE06's gap is 1.98 eV.", "HSE06": -1.13, "screened hybrid": -1.11}, {"member": "Mn_Mo", "note": "HSE06's gap is 1.98 eV.", "HSE06": -0.44, "screened hybrid": -0.4, "r²SCAN+rVV10": -0.4, "rev-vdW-DF2": -0.29}, {"member": "Fe_Mo", "note": "HSE06's gap is 1.98 eV.", "HSE06": -0.78, "screened hybrid": -0.58, "r²SCAN+rVV10": -0.51, "rev-vdW-DF2": -0.41}, {"member": "Co_Mo", "note": "HSE06's gap is 1.98 eV. At the charge +1, r²SCAN+rVV10 has another shape or spin than HSE06, and rev-vdW-DF2 starts from that.", "HSE06": -0.61, "r²SCAN+rVV10": -0.49, "rev-vdW-DF2": -0.43}, {"member": "Ni_Mo", "note": "HSE06's gap is 1.98 eV. At the charge +1, r²SCAN+rVV10 has another shape or spin than HSE06, and rev-vdW-DF2 starts from that.", "screened hybrid": -0.71, "r²SCAN+rVV10": -0.71, "rev-vdW-DF2": -0.67}, {"member": "Cu_Mo", "note": "HSE06's gap is 1.98 eV.", "HSE06": -0.79, "screened hybrid": -0.77, "r²SCAN+rVV10": -0.74, "rev-vdW-DF2": -0.67}, {"member": "Zn_Mo", "note": "HSE06's gap is 1.98 eV. At the charge 0, r²SCAN+rVV10 has another shape or spin than HSE06, and rev-vdW-DF2 starts from that.", "HSE06": -0.87, "screened hybrid": -0.83, "r²SCAN+rVV10": -0.79, "rev-vdW-DF2": -0.73}, {"member": "Ga_Mo", "note": "HSE06's gap is 1.98 eV.", "HSE06": -0.97, "screened hybrid": -0.92, "r²SCAN+rVV10": -0.88, "rev-vdW-DF2": -0.81}, {"member": "Ge_Mo", "note": "HSE06's gap is 1.98 eV. At the charge 0, r²SCAN+rVV10 has another shape or spin than HSE06, and rev-vdW-DF2 starts from that.", "HSE06": -0.73, "screened hybrid": -0.74, "r²SCAN+rVV10": -0.74, "rev-vdW-DF2": -0.79}, {"member": "As_Mo", "note": "HSE06's gap is 1.98 eV.", "HSE06": -0.73, "screened hybrid": -0.75, "r²SCAN+rVV10": -0.73, "rev-vdW-DF2": -0.76}, {"member": "Se_Mo", "note": "HSE06's gap is 1.98 eV.", "HSE06": -0.77, "screened hybrid": -0.74, "r²SCAN+rVV10": -0.72, "rev-vdW-DF2": -0.79}, {"member": "Sr_Mo", "note": "HSE06's gap is 1.98 eV.", "HSE06": -0.98, "screened hybrid": -0.95, "r²SCAN+rVV10": -0.92, "rev-vdW-DF2": -0.87}, {"member": "Y_Mo", "note": "HSE06's gap is 1.98 eV. At the charge +1, r²SCAN+rVV10 has another shape or spin than HSE06, and rev-vdW-DF2 starts from that. At the charge 0, r²SCAN+rVV10 has another shape or spin than HSE06, and rev-vdW-DF2 starts from that.", "HSE06": -1.11, "screened hybrid": -1.07, "r²SCAN+rVV10": -0.99, "rev-vdW-DF2": -0.93}, {"member": "Zr_Mo", "note": "HSE06's gap is 1.98 eV.", "HSE06": -1.01, "screened hybrid": -0.98, "r²SCAN+rVV10": -0.94, "rev-vdW-DF2": -0.94}, {"member": "Nb_Mo", "note": "HSE06's gap is 1.98 eV. The defect overlaps its images, so this value depends on the cell's size. In r²SCAN+rVV10 it moves by -0.20 eV from Γ to the zone's boundary.", "HSE06": -1.22, "screened hybrid": -1.15, "r²SCAN+rVV10": -1.04}, {"member": "Ru_Mo", "note": "HSE06's gap is 1.98 eV.", "HSE06": -0.27, "screened hybrid": -0.18, "r²SCAN+rVV10": -0.18, "rev-vdW-DF2": -0.26}, {"member": "Rh_Mo", "note": "HSE06's gap is 1.98 eV. At the charge +1, r²SCAN+rVV10 has another shape or spin than HSE06, and rev-vdW-DF2 starts from that.", "HSE06": -0.34, "screened hybrid": -0.3, "r²SCAN+rVV10": -0.31, "rev-vdW-DF2": -0.4}, {"member": "Pd_Mo", "note": "HSE06's gap is 1.98 eV.", "HSE06": -0.54, "screened hybrid": -0.54, "r²SCAN+rVV10": -0.57, "rev-vdW-DF2": -0.64}, {"member": "Ag_Mo", "note": "HSE06's gap is 1.98 eV.", "screened hybrid": -0.68, "r²SCAN+rVV10": -0.66, "rev-vdW-DF2": -0.6}, {"member": "Cd_Mo", "note": "HSE06's gap is 1.98 eV.", "HSE06": -0.82, "screened hybrid": -0.78, "r²SCAN+rVV10": -0.75, "rev-vdW-DF2": -0.69}, {"member": "In_Mo", "note": "HSE06's gap is 1.98 eV.", "HSE06": -0.96, "screened hybrid": -0.93, "r²SCAN+rVV10": -0.89, "rev-vdW-DF2": -0.82}, {"member": "Sn_Mo", "note": "HSE06's gap is 1.98 eV.", "HSE06": -0.64, "screened hybrid": -0.61, "r²SCAN+rVV10": -0.62, "rev-vdW-DF2": -0.69}, {"member": "Sb_Mo", "note": "HSE06's gap is 1.98 eV.", "HSE06": -0.79, "screened hybrid": -0.75, "r²SCAN+rVV10": -0.74, "rev-vdW-DF2": -0.77}, {"member": "Ba_Mo", "note": "HSE06's gap is 1.98 eV.", "HSE06": -0.83, "screened hybrid": -0.79, "r²SCAN+rVV10": -0.77, "rev-vdW-DF2": -0.72}, {"member": "La_Mo", "note": "HSE06's gap is 1.98 eV. At the charge +1, r²SCAN+rVV10 has another shape or spin than HSE06, and rev-vdW-DF2 starts from that. At the charge 0, r²SCAN+rVV10 has another shape or spin than HSE06, and rev-vdW-DF2 starts from that.", "HSE06": -1.12, "screened hybrid": -1.08, "r²SCAN+rVV10": -1.0, "rev-vdW-DF2": -0.94}, {"member": "Lu_Mo", "note": "HSE06's gap is 1.98 eV. At the charge +1, r²SCAN+rVV10 has another shape or spin than HSE06, and rev-vdW-DF2 starts from that.", "HSE06": -1.1, "screened hybrid": -1.07, "r²SCAN+rVV10": -0.99, "rev-vdW-DF2": -0.94}, {"member": "Hf_Mo", "note": "HSE06's gap is 1.98 eV.", "HSE06": -1.0, "screened hybrid": -0.97, "r²SCAN+rVV10": -0.93, "rev-vdW-DF2": -0.94}, {"member": "Ta_Mo", "note": "HSE06's gap is 1.98 eV. The defect overlaps its images, so this value depends on the cell's size. In r²SCAN+rVV10 it moves by -0.19 eV from Γ to the zone's boundary.", "HSE06": -1.22, "screened hybrid": -1.15, "r²SCAN+rVV10": -1.03, "rev-vdW-DF2": -0.99}, {"member": "W_Mo", "note": "No such level was found in or near the gap."}, {"member": "Re_Mo", "note": "HSE06's gap is 1.98 eV.", "HSE06": 0.26, "screened hybrid": 0.29, "r²SCAN+rVV10": 0.26, "rev-vdW-DF2": 0.27}, {"member": "Os_Mo", "note": "HSE06's gap is 1.98 eV.", "HSE06": -0.19, "screened hybrid": -0.11, "r²SCAN+rVV10": -0.12, "rev-vdW-DF2": -0.2}, {"member": "Ir_Mo", "note": "HSE06's gap is 1.98 eV.", "HSE06": -0.2, "r²SCAN+rVV10": -0.19}, {"member": "Pt_Mo", "note": "HSE06's gap is 1.98 eV. At the charge +1, r²SCAN+rVV10 has another shape or spin than HSE06, and rev-vdW-DF2 starts from that.", "HSE06": -0.61, "screened hybrid": -0.61, "r²SCAN+rVV10": -0.59, "rev-vdW-DF2": -0.58}, {"member": "Au_Mo", "note": "HSE06's gap is 1.98 eV.", "HSE06": -0.52, "screened hybrid": -0.48, "r²SCAN+rVV10": -0.48}, {"member": "Hg_Mo", "note": "HSE06's gap is 1.98 eV. At the charge +1, r²SCAN+rVV10 has another shape or spin than HSE06, and rev-vdW-DF2 starts from that.", "HSE06": -0.73, "screened hybrid": -0.73, "r²SCAN+rVV10": -0.68, "rev-vdW-DF2": -0.63}, {"member": "Tl_Mo", "note": "HSE06's gap is 1.98 eV.", "HSE06": -0.92, "screened hybrid": -0.88, "r²SCAN+rVV10": -0.85, "rev-vdW-DF2": -0.77}, {"member": "Pb_Mo", "note": "HSE06's gap is 1.98 eV.", "HSE06": -0.64, "screened hybrid": -0.62, "r²SCAN+rVV10": -0.66, "rev-vdW-DF2": -0.77}, {"member": "Bi_Mo", "note": "HSE06's gap is 1.98 eV.", "HSE06": -0.74, "screened hybrid": -0.71, "r²SCAN+rVV10": -0.71, "rev-vdW-DF2": -0.76}]}, {"quantity": "the (0/-1) level, in eV above the middle of each method's own gap", "methods_and_checks": ["Plane-wave DFT, of single defects or pairs in free-standing monolayers, in cells of 72 to 252 sites at Γ, with no spin–orbit coupling. Each charge's lowest shape and spin was searched for, and charged cells are corrected to a lone defect. HSE06, r²SCAN+rVV10 and rev-vdW-DF2 are relaxed on their own lattices. The screened hybrid, whose exact exchange follows the sheet's screening, is a single point on HSE06's structure. X_Y is X on a site of Y, v a vacancy, ad an adatom and i an interstitial. The levels missed their lab check, by about 15% of the gap against 12 that were measured on substrates, and ordered those no better than chance. HSE06's type of doping was right in 24 of 26 cases. No formation energy was checked against a measurement."], "members": [{"member": "v_Mo", "note": "HSE06's gap is 1.98 eV.", "HSE06": 0.01, "screened hybrid": 0.04, "r²SCAN+rVV10": 0.05}, {"member": "Li_Mo", "note": "HSE06's gap is 1.98 eV.", "HSE06": -0.01, "screened hybrid": 0.03, "r²SCAN+rVV10": 0.04, "rev-vdW-DF2": 0.08}, {"member": "Be_Mo", "note": "HSE06's gap is 1.98 eV.", "HSE06": 0.02, "screened hybrid": 0.05, "r²SCAN+rVV10": 0.07}, {"member": "B_Mo", "note": "HSE06's gap is 1.98 eV.", "HSE06": 0.0, "screened hybrid": 0.07, "rev-vdW-DF2": 0.03}, {"member": "C_Mo", "note": "HSE06's gap is 1.98 eV.", "HSE06": 0.16, "screened hybrid": 0.18, "r²SCAN+rVV10": 0.18, "rev-vdW-DF2": 0.2}, {"member": "N_Mo", "note": "HSE06's gap is 1.98 eV. At the charge -1, r²SCAN+rVV10 has another shape or spin than HSE06, and rev-vdW-DF2 starts from that.", "HSE06": 0.18, "screened hybrid": 0.2, "r²SCAN+rVV10": 0.16, "rev-vdW-DF2": 0.19}, {"member": "Na_Mo", "note": "HSE06's gap is 1.98 eV.", "HSE06": -0.04, "screened hybrid": -0.01, "r²SCAN+rVV10": -0.01, "rev-vdW-DF2": 0.04}, {"member": "Mg_Mo", "note": "HSE06's gap is 1.98 eV.", "HSE06": -0.15, "screened hybrid": -0.12, "r²SCAN+rVV10": -0.09, "rev-vdW-DF2": -0.02}, {"member": "Al_Mo", "note": "HSE06's gap is 1.98 eV.", "HSE06": 0.13, "screened hybrid": 0.16, "r²SCAN+rVV10": 0.15, "rev-vdW-DF2": 0.08}, {"member": "Si_Mo", "note": "HSE06's gap is 1.98 eV.", "HSE06": 0.12, "r²SCAN+rVV10": 0.16, "rev-vdW-DF2": 0.08}, {"member": "P_Mo", "note": "HSE06's gap is 1.98 eV.", "HSE06": 0.09, "screened hybrid": 0.12, "r²SCAN+rVV10": 0.11, "rev-vdW-DF2": 0.05}, {"member": "K_Mo", "note": "HSE06's gap is 1.98 eV.", "screened hybrid": -0.12, "rev-vdW-DF2": -0.04}, {"member": "Ca_Mo", "note": "HSE06's gap is 1.98 eV.", "r²SCAN+rVV10": -0.08, "rev-vdW-DF2": -0.06}, {"member": "Sc_Mo", "note": "HSE06's gap is 1.98 eV. At the charge -1, r²SCAN+rVV10 has another shape or spin than HSE06, and rev-vdW-DF2 starts from that.", "HSE06": -0.05, "screened hybrid": -0.04, "r²SCAN+rVV10": -0.04, "rev-vdW-DF2": -0.11}, {"member": "Ti_Mo", "note": "HSE06's gap is 1.98 eV.", "HSE06": -0.19, "r²SCAN+rVV10": -0.15, "rev-vdW-DF2": -0.2}, {"member": "V_Mo", "note": "HSE06's gap is 1.98 eV.", "HSE06": -0.32, "screened hybrid": -0.31, "r²SCAN+rVV10": -0.28, "rev-vdW-DF2": -0.3}, {"member": "Cr_Mo", "note": "HSE06's gap is 1.98 eV.", "HSE06": 0.51, "screened hybrid": 0.59, "r²SCAN+rVV10": 0.6, "rev-vdW-DF2": 0.8}, {"member": "Mn_Mo", "note": "HSE06's gap is 1.98 eV.", "HSE06": 0.36, "screened hybrid": 0.4, "r²SCAN+rVV10": 0.4, "rev-vdW-DF2": 0.53}, {"member": "Fe_Mo", "note": "HSE06's gap is 1.98 eV.", "HSE06": 0.26, "screened hybrid": 0.3, "r²SCAN+rVV10": 0.34, "rev-vdW-DF2": 0.47}, {"member": "Co_Mo", "note": "HSE06's gap is 1.98 eV.", "HSE06": 0.15, "r²SCAN+rVV10": 0.37, "rev-vdW-DF2": 0.49}, {"member": "Ni_Mo", "note": "HSE06's gap is 1.98 eV. At the charge -1, r²SCAN+rVV10 has another shape or spin than HSE06, and rev-vdW-DF2 starts from that.", "HSE06": 0.22, "screened hybrid": 0.37, "r²SCAN+rVV10": 0.31, "rev-vdW-DF2": 0.22}, {"member": "Cu_Mo", "note": "HSE06's gap is 1.98 eV.", "HSE06": 0.26, "screened hybrid": 0.27, "r²SCAN+rVV10": 0.25, "rev-vdW-DF2": 0.2}, {"member": "Zn_Mo", "note": "HSE06's gap is 1.98 eV. At the charge 0, r²SCAN+rVV10 has another shape or spin than HSE06, and rev-vdW-DF2 starts from that.", "HSE06": -0.11, "screened hybrid": -0.07, "r²SCAN+rVV10": -0.04, "rev-vdW-DF2": 0.02}, {"member": "Ga_Mo", "note": "HSE06's gap is 1.98 eV. At the charge -1, r²SCAN+rVV10 has another shape or spin than HSE06, and rev-vdW-DF2 starts from that.", "screened hybrid": 0.2, "r²SCAN+rVV10": 0.19, "rev-vdW-DF2": 0.11}, {"member": "Ge_Mo", "note": "HSE06's gap is 1.98 eV. At the charge 0, r²SCAN+rVV10 has another shape or spin than HSE06, and rev-vdW-DF2 starts from that.", "HSE06": 0.01, "r²SCAN+rVV10": 0.07, "rev-vdW-DF2": 0.04}, {"member": "As_Mo", "note": "HSE06's gap is 1.98 eV. At the charge -1, r²SCAN+rVV10 has another shape or spin than HSE06, and rev-vdW-DF2 starts from that.", "HSE06": 0.06, "r²SCAN+rVV10": 0.11, "rev-vdW-DF2": 0.03}, {"member": "Se_Mo", "note": "HSE06's gap is 1.98 eV.", "HSE06": 0.24, "screened hybrid": 0.29, "r²SCAN+rVV10": 0.3, "rev-vdW-DF2": 0.33}, {"member": "Sr_Mo", "note": "HSE06's gap is 1.98 eV.", "HSE06": -0.18, "screened hybrid": -0.15, "r²SCAN+rVV10": -0.09, "rev-vdW-DF2": -0.07}, {"member": "Y_Mo", "note": "HSE06's gap is 1.98 eV. At the charge 0, r²SCAN+rVV10 has another shape or spin than HSE06, and rev-vdW-DF2 starts from that.", "HSE06": -0.06, "screened hybrid": -0.05, "r²SCAN+rVV10": -0.06, "rev-vdW-DF2": -0.15}, {"member": "Zr_Mo", "note": "HSE06's gap is 1.98 eV.", "HSE06": -0.25, "screened hybrid": -0.22, "r²SCAN+rVV10": -0.19}, {"member": "Nb_Mo", "note": "HSE06's gap is 1.98 eV.", "HSE06": -0.45, "screened hybrid": -0.4, "r²SCAN+rVV10": -0.35, "rev-vdW-DF2": -0.33}, {"member": "Ru_Mo", "note": "HSE06's gap is 1.98 eV.", "HSE06": 0.76, "screened hybrid": 0.81, "r²SCAN+rVV10": 0.78, "rev-vdW-DF2": 0.8}, {"member": "Rh_Mo", "note": "HSE06's gap is 1.98 eV.", "HSE06": 0.51, "screened hybrid": 0.59, "r²SCAN+rVV10": 0.58, "rev-vdW-DF2": 0.54}, {"member": "Pd_Mo", "note": "HSE06's gap is 1.98 eV.", "HSE06": 0.35, "screened hybrid": 0.4, "r²SCAN+rVV10": 0.38, "rev-vdW-DF2": 0.31}, {"member": "Ag_Mo", "note": "HSE06's gap is 1.98 eV.", "HSE06": 0.35, "screened hybrid": 0.36, "r²SCAN+rVV10": 0.32, "rev-vdW-DF2": 0.26}, {"member": "Cd_Mo", "note": "HSE06's gap is 1.98 eV.", "HSE06": -0.04, "screened hybrid": -0.01, "r²SCAN+rVV10": 0.01, "rev-vdW-DF2": 0.07}, {"member": "In_Mo", "note": "HSE06's gap is 1.98 eV.", "HSE06": 0.22, "screened hybrid": 0.25}, {"member": "Sn_Mo", "note": "HSE06's gap is 1.98 eV.", "screened hybrid": 0.13, "r²SCAN+rVV10": 0.11, "rev-vdW-DF2": 0.03}, {"member": "Sb_Mo", "note": "HSE06's gap is 1.98 eV.", "HSE06": 0.01, "screened hybrid": 0.04, "r²SCAN+rVV10": 0.04, "rev-vdW-DF2": -0.01}, {"member": "Ba_Mo", "note": "HSE06's gap is 1.98 eV.", "screened hybrid": -0.05, "r²SCAN+rVV10": 0.01, "rev-vdW-DF2": 0.04}, {"member": "La_Mo", "note": "HSE06's gap is 1.98 eV. At the charge 0, r²SCAN+rVV10 has another shape or spin than HSE06, and rev-vdW-DF2 starts from that.", "HSE06": -0.02, "screened hybrid": 0.01, "r²SCAN+rVV10": 0.01, "rev-vdW-DF2": -0.09}, {"member": "Lu_Mo", "note": "HSE06's gap is 1.98 eV. At the charge -1, r²SCAN+rVV10 has another shape or spin than HSE06, and rev-vdW-DF2 starts from that.", "HSE06": -0.05, "screened hybrid": -0.04, "r²SCAN+rVV10": -0.05, "rev-vdW-DF2": -0.12}, {"member": "Hf_Mo", "note": "HSE06's gap is 1.98 eV.", "HSE06": -0.22, "screened hybrid": -0.2, "rev-vdW-DF2": -0.22}, {"member": "Ta_Mo", "note": "HSE06's gap is 1.98 eV.", "HSE06": -0.42, "screened hybrid": -0.38, "r²SCAN+rVV10": -0.33, "rev-vdW-DF2": -0.32}, {"member": "W_Mo", "note": "No such level was found in or near the gap."}, {"member": "Re_Mo", "note": "HSE06's gap is 1.98 eV.", "HSE06": 1.03, "screened hybrid": 1.06, "r²SCAN+rVV10": 1.01, "rev-vdW-DF2": 0.9}, {"member": "Os_Mo", "note": "HSE06's gap is 1.98 eV.", "HSE06": 0.87, "screened hybrid": 0.91, "r²SCAN+rVV10": 0.88, "rev-vdW-DF2": 0.9}, {"member": "Ir_Mo", "note": "HSE06's gap is 1.98 eV.", "HSE06": 0.61, "screened hybrid": 0.68, "r²SCAN+rVV10": 0.66, "rev-vdW-DF2": 0.6}, {"member": "Pt_Mo", "note": "HSE06's gap is 1.98 eV.", "HSE06": 0.35, "screened hybrid": 0.4, "r²SCAN+rVV10": 0.38, "rev-vdW-DF2": 0.31}, {"member": "Au_Mo", "note": "HSE06's gap is 1.98 eV.", "HSE06": 0.29, "screened hybrid": 0.34, "r²SCAN+rVV10": 0.33}, {"member": "Hg_Mo", "note": "HSE06's gap is 1.98 eV.", "HSE06": 0.04, "screened hybrid": 0.08, "r²SCAN+rVV10": 0.09}, {"member": "Tl_Mo", "note": "HSE06's gap is 1.98 eV.", "HSE06": 0.25, "screened hybrid": 0.29, "r²SCAN+rVV10": 0.27, "rev-vdW-DF2": 0.18}, {"member": "Pb_Mo", "note": "HSE06's gap is 1.98 eV.", "HSE06": 0.06, "screened hybrid": 0.11, "r²SCAN+rVV10": 0.11, "rev-vdW-DF2": 0.06}, {"member": "Bi_Mo", "note": "HSE06's gap is 1.98 eV.", "HSE06": 0.06, "screened hybrid": 0.08, "r²SCAN+rVV10": 0.07, "rev-vdW-DF2": 0.0}]}]}